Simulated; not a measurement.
{"compound": "V(C11H21Si2)2", "formula": "C22H42Si4V", "g_per_mol": 469.9, "ligands_with_charges_guessed_from_their_bond_lengths": {"C11H21Si2": "C[Si](C)(C)c1cc[c-]([Si](C)(C)C)c1, bound by 5 C"}, "crystal": "The start is a measured structure (at 137 K, Chadwick D. Sofield et al., 2004, doi:10.1107/S1600536804020276; COD 2204241). As it's used here, it's in C2/c and is made of molecules, with 2 C22H42Si4V in a primitive cell.", "method": "Plane-wave PAW DFT in VASP 6.6.1, at 520 eV, without spin–orbit coupling. rev-vdW-DF2 relaxed the crystal, with its cell and in its starting symmetry unless a mode at Γ proved clearly unstable, and the free molecule. r²SCAN-D4, r²SCAN+rVV10 and, in all but the dearest crystals, PBE0-D4 are single points on those structures. The compound is taken to stay this crystal and to evaporate whole: melting, other crystal forms, the loss of a ligand and decomposition weren't calculated, so a value doesn't show that it can be sublimed. Each molecule is in a cube that keeps it over 9 Å from its images, with a dipole correction. The crystal's k-mesh is 2×2×2 for its energies, in a primitive cell of 10.8×10.8×12.6 Å, and repeats over at least 10.5 Å for its relaxation. PBE0's exact exchange is cut off at 7 Å in both phases. No larger or smaller molecule was tried in the vapour. Every method shares rev-vdW-DF2's harmonic vibrations. The crystal has no thermal expansion or disorder, which overstates the entropy of sublimation and the pressure. The gas is ideal, with one conformer and any mirror image. Above its melting point the real pressure is the liquid's, which is lower. The vibrations come from finite differences, of 0.007 Å in the gas and 0.007 Å in the crystal, in a cell of 138 atoms at one k-point, with Phonopy and no dipole–dipole correction. Imaginary modes count as real, and none as under 8 cm⁻¹. By our own approximation, each group that can turn has a weak further spring, so that its entropy tends to a free rotor's and doesn't grow without limit.", "known_errors": ["In a check against measurements, rev-vdW-DF2 met our marks for enthalpies and temperatures, but missed our mark for changes between like compounds. They're mostly halides, carbonyls, cyclopentadienyls and β-diketonates, with no amide or alkoxide. Some vibrations, single points and gases' shapes were redone after its first scores.", "On 69 measured crystals the enthalpy's mean error was 13% in rev-vdW-DF2, 13% in r²SCAN-D4, 19% in r²SCAN+rVV10 and 11% in PBE0-D4, with biases of +8%, +3%, +17% and +3%. Part of that is the measurements', as two of one compound differ by 13% on average, in the 39 that have several. In rev-vdW-DF2 the change between 92 like pairs was off by 14 kJ/mol (81% of its mean size), with the right sign in 40 of the 53 changes of 10 kJ/mol or more.", "On 29, the kelvins at which a measured pressure is reached were off by 8%, 12%, 8% and 12%, in that order of methods, and the pressures by a mean 1.0, 1.6, 1.0 and 1.7 powers of ten. For the 16 metal-organics, hypothetical packings included, log10 of the calculated pressure over the measured one averaged +1.2, +1.9, +0.1 and +2.4, and 9 M(acac)3's entropies of sublimation were 12 to 20% too high, which r²SCAN+rVV10's high enthalpies offset.", "Hypothetical packings were off by 24% in 25 enthalpies and 15% in 6 temperatures, in rev-vdW-DF2. The worst temperature, ZrBr4's, was off by -44%.", "A second DFT program, our DFT code, repeated 44 early crystals' static energies on the same structures. It differed by a mean 1.5% in r²SCAN+rVV10, but was always lower in rev-vdW-DF2: by 4 to 7% for compounds with carbon, and by up to 18% for halides.", "In small crystals, 680 eV (six tested) or finer grids (five) moved the static energies by 0.6% at most. Another 3 Å on the least vacuum and the mesh's least repeat (eleven) moved them by up to 0.3%, or 2% in SbI3. A larger cell for the vibrations moved six crystals' entropies by up to 1.6%, and their lowest optical modes by up to 7%, but in 39 whose first cell had forces of over 0.04 eV/Å it moved the entropy by up to 6%, and in 17 of those a low mode by 10 to 58%. ", "For a random 30 early molecules of over 35 atoms, a longer search of the gas's shapes, from another seed, gained at most 0.6 kJ/mol (0.3% of the static energy). "], "spin": {"net_unpaired_electrons": "3", "about": "The lowest that was found in r²SCAN, for the molecule in its starting shape. It's held in both phases, with the crystal's molecules parallel.", "others_in_kJ_per_mol_above_it": {"1": 63}}, "sublimation": [{"change": "V(C11H21Si2)2, crystal → V(C11H21Si2)2, gas", "static_energy_kJ_per_mol": {"rev-vdW-DF2": 138.4, "r²SCAN-D4": 116.2, "r²SCAN+rVV10": 133.4, "PBE0-D4": 118.6, "range": "22.2 kJ/mol, 18% of their mean size"}, "enthalpy_at_298_K_kJ_per_mol": {"rev-vdW-DF2": 134.5, "r²SCAN-D4": 112.3, "r²SCAN+rVV10": 129.5, "PBE0-D4": 114.7, "range": "22.2 kJ/mol, 18% of their mean size"}, "entropy_at_298_K_and_1_bar_J_per_mol_K": 257, "zero_point_change_kJ_per_mol": -3.6}], "vapour_pressure_over_the_crystal": {"°C": [25, 100, 150, 200], "log10_Pa": {"r²SCAN-D4": [-1.2, 2.7, 4.5, 6.0], "r²SCAN+rVV10": [-4.2, 0.3, 2.4, 4.1], "PBE0-D4": [-1.7, 2.4, 4.2, 5.7]}, "K_at_which_it_is_133_Pa_(1_Torr)": {"rev-vdW-DF2": 432, "r²SCAN-D4": 360, "r²SCAN+rVV10": 416, "PBE0-D4": 368, "range": "72 K, 18% of their mean size"}}, "parts_of_the_first_static_energy_kJ_per_mol": {"parting_the_rigid_molecules_in_rev-vdW-DF2": 146.0, "their_relaxing_in_the_gas_in_rev-vdW-DF2": -7.6, "the_D4_term_of_r²SCAN-D4": 91.9, "the_D4_term_of_PBE0-D4": 146.1}, "in_rev-vdW-DF2": {"mean_bonds_Å": {"measured": {"V–C": 2.266}, "relaxed_crystal": {"V–C": 2.257}, "gas": {"V–C": 2.261}}, "crystal": {"density_g_per_cm3": 1.14, "short_contacts_between_molecules_Å": {"C···H": 2.65, "H···H": 2.22, "C···C": 3.73}, "lowest_optical_modes_at_Γ_cm-1": "19 34 35 36 43 45 46 46 47 49 56 60", "space_group": "C2/c", "hall_symbol": "-C 2yc", "cell_Å_and_degrees": [12.613, 17.624, 12.597, 90.0, 102.181, 90.0], "fractional_sites": "V 0.5000 0.8891 0.7500; Si 0.7624 0.9747 0.7653; Si 0.5213 0.7421 0.9640; C 0.6956 0.0668 0.7140; C 0.7932 0.9161 0.6504; C 0.8950 0.9953 0.8621; C 0.3717 0.7248 0.9135; C 0.5480 0.7461 0.1169; C 0.6022 0.6642 0.9169; C 0.5889 0.9629 0.8854; C 0.5281 0.9085 0.9308; C 0.6536 0.8449 0.8566; C 0.6678 0.9242 0.8378; C 0.5672 0.8339 0.9136; H 0.6153 0.0571 0.6612; H 0.7447 0.0980 0.6661; H 0.6850 0.1039 0.7816; H 0.7216 0.9093 0.5838; H 0.8227 0.8590 0.6780; H 0.8572 0.9442 0.6170; H 0.9469 0.0313 0.8225; H 0.9399 0.9427 0.8888; H 0.8821 0.0253 0.9351; H 0.3229 0.7716 0.9362; H 0.3475 0.6723 0.9498; H 0.3502 0.7187 0.8245; H 0.6335 0.7592 0.1526; H 0.5272 0.6919 0.1512; H 0.4982 0.7907 0.1439; H 0.5881 0.6632 0.8274; H 0.5801 0.6081 0.9439; H 0.1897 0.1722 0.9495; H 0.5756 0.0241 0.8830; H 0.4614 0.9213 0.9705; H 0.7004 0.7994 0.8300"}, "gas": {"V(C11H21Si2)2": {"search": "The learned potential OrbMol-v2 relaxed 32 shaken starts, with any groups turned, and no other isomer tried. DFT relaxed the shape that it has in the crystal's start, and the potential's lowest. They ended within 0.3 kJ/mol.", "ligand_atoms_at_bonding_distance": "V has 10 C", "dipole_D_in_r²SCAN": 0.01, "symmetry_within_0.3_Å": {"symmetry_number": 2, "is_chiral": true}, "lowest_modes_cm-1": "23 26 30 32 43 49 55 60 61 72 72 100", "structure_Å": "V 0.099 -0.013 0.358; Si -1.699 2.304 2.532; Si 1.156 1.944 -2.629; Si 2.715 -2.434 1.145; Si -2.376 -1.789 -1.785; C -3.385 1.962 1.769; C -1.618 4.101 3.090; C -1.418 1.181 4.017; C 2.108 0.429 -3.215; C 2.221 3.472 -2.913; C -0.456 2.124 -3.584; C 3.256 -1.416 2.634; C 3.777 -2.012 -0.350; C 2.899 -4.265 1.547; C -3.467 -0.256 -1.698; C -1.485 -1.877 -3.440; C -3.463 -3.313 -1.581; C 1.014 1.694 1.508; C 1.697 1.584 0.265; C -0.127 -1.807 1.700; C -1.349 -1.628 0.994; C -0.493 2.096 -0.171; C 0.298 -2.071 -0.536; C -0.366 2.008 1.256; C 0.768 1.830 -0.803; C 0.922 -2.079 0.756; C -1.105 -1.787 -0.413; H -3.477 0.909 1.459; H -3.562 2.588 0.880; H -4.189 2.175 2.491; H -2.391 4.323 3.844; H -1.768 4.785 2.239; H -0.636 4.333 3.533; H -0.406 1.312 4.434; H -1.534 0.121 3.745; H -2.139 1.407 4.820; H 3.050 0.310 -2.655; H 2.367 0.520 -4.283; H 1.524 -0.494 -3.084; H 1.699 4.383 -2.581; H 2.473 3.592 -3.979; H 3.165 3.405 -2.350; H -0.261 2.184 -4.667; H -0.988 3.044 -3.292; H -1.135 1.274 -3.415; H 3.235 -0.337 2.410; H 4.282 -1.680 2.936; H 2.600 -1.592 3.501; H 4.834 -2.257 -0.159; H 3.716 -0.940 -0.594; H 3.462 -2.576 -1.243; H 3.945 -4.521 1.781; H 2.579 -4.888 0.697; H 2.280 -4.542 2.415; H -3.985 -0.190 -0.728; H -4.238 -0.282 -2.486; H -2.881 0.667 -1.825; H -0.896 -2.804 -3.523; H -0.800 -1.028 -3.588; H -2.210 -1.870 -4.271; H -2.862 -4.235 -1.624; H -4.229 -3.369 -2.372; H -3.983 -3.301 -0.610; H 1.457 1.538 2.491; H 2.754 1.343 0.144; H -0.001 -1.724 2.779; H -2.314 -1.399 1.448; H -1.421 2.317 -0.701; H 0.818 -2.240 -1.480"}}}, "run_times": ["r²SCAN single point on a molecule, to choose its spin, in VASP, 2 runs (69 atoms): 115 to 126 s each on 32 vCPUs (AMD EPYC).", "rev-vdW-DF2 relaxation of a crystal and its cell in VASP (138 atoms): 900 s on 16 vCPUs (Intel Xeon).", "rev-vdW-DF2 force constants of a crystal by finite differences in VASP, 3 runs (138 atoms): 3,703 to 5,221 s each on 16 vCPUs (AMD EPYC, Intel Xeon).", "phonons and free energies from the force constants, in Phonopy (138 atoms): 5 s on 4 vCPUs (AMD EPYC).", "single points on a crystal, up to r²SCAN+rVV10, in VASP (138 atoms): 2,504 s on 16 vCPUs (AMD EPYC).", "single points on a crystal, up to PBE0, in VASP (138 atoms): 15,280 s on 32 vCPUs (AMD EPYC).", "rev-vdW-DF2 single point on a molecule in its crystal's shape, in VASP (69 atoms): 1,910 s on 32 vCPUs (AMD EPYC).", "a search of a molecule's shapes, with the learned potential OrbMol-v2 (69 atoms): 418 s on 8 vCPUs (AMD EPYC).", "rev-vdW-DF2 relaxation of a molecule in VASP, 2 runs (69 atoms): 1,647 to 2,885 s each on 32 vCPUs (AMD EPYC).", "rev-vdW-DF2 force constants of a molecule by finite differences in VASP, 8 runs (69 atoms): 3,613 to 6,483 s each on 32 vCPUs (AMD EPYC, Intel Xeon).", "single points on a molecule, up to r²SCAN+rVV10, in VASP (69 atoms): 4,850 s on 32 vCPUs (AMD EPYC).", "single points on a molecule, up to PBE0, in VASP (69 atoms): 4,368 s on 32 vCPUs (AMD EPYC)."]}